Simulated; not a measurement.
{"formula": "VWRh6", "space_group": "P-6m2", "property": "plasma frequency and Fermi velocity", "method": {"name": "r²SCAN", "program": "The DFT code and BoltzTraP2 26.3.1", "known_error": "In our tests on 28 metals, its plasma frequencies missed the measured ones by 13% in the median and were mostly too high, most of all in the magnets Fe and FeSn, at 1.7 and 2.6 times the measured."}, "notes": ["BoltzTraP2 interpolated the bands from 2508 irreducible k-points. The sums over the Fermi surface are at 300 K, without spin–orbit coupling. The plasma frequency is Drude's, unscreened. All electrons are taken to have one mean free path λ, which isn't calculated. Correlations that make electrons heavier are left out."], "structure": {"cell": {"a": 5.427, "c": 4.31}, "sites": [["V", "1a", 0, 0, 0], ["W", "1d", "1/3", "2/3", 0.5], ["Rh", "3j", 0.5005, 0.4995, 0], ["Rh", "3k", 0.8345, 0.1655, 0.5]], "relaxed_in": "r²SCAN", "starting_structure": "a calculated one from the Open Quantum Materials Database"}, "values": {"plasma_frequency_eV": 4.74, "rms_fermi_velocity_1e5_m_per_s": 4.38, "resistivity_times_mean_free_path_1e-16_ohm_m2": 10.5, "lowest_plasma_frequency_eV": 4.63, "highest_plasma_frequency_eV": 4.96, "resistivity_times_mean_free_path_along_best_axis_1e-16_ohm_m2": 9.07, "resistivity_times_mean_free_path_along_worst_axis_1e-16_ohm_m2": 11.4}, "ground_state": {"method": "r²SCAN", "program": "dft", "energy_above_hull_meV_per_atom": 0, "magnetic_order": "none"}, "notes_on_the_results": {"notes": ["The plasma frequency is 4.63 eV in the ab plane and 4.96 along c, with a root mean square of 4.74. On their own k-mesh, these sums have 0.62 states per eV and atom at the Fermi level.", "The resistivity times λ is 11.4 × 10⁻¹⁶ Ω m² in the ab plane and 9.07 along c, with a harmonic mean of 10.5."]}, "run_times": {"this_property": ["r²SCAN single point with band energies, 2 runs (8 atoms, 576 k-points): 18 s (bands at 72 k-points) and 25 s (bands at 152 k-points) on 4 vCPUs (Intel Xeon).", "r²SCAN single point with band energies, 9 runs (8 atoms, 576 k-points): from 15 s to 41 s (both of those: bands at 320 k-points) on 16 vCPUs (Intel Xeon), summing to 3.9 min.", "BoltzTraP2, band interpolation and Boltzmann transport, 5 runs (8 atoms): from 7 s (9 bands, 72 irreducible k-points) to 65 s (10 bands, 2,508 irreducible k-points) on 4 vCPUs (AMD EPYC), summing to 1.9 min.", "Together these used 72 vCPU-minutes."]}}